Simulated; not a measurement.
{"material": "amorphous Si₁O₁.₂₂N₀.₅₂ on GaN", "family": "amorphous insulators on GaN and silicon carbide", "design": {"channel": "GaN", "host": "Si", "guest": null, "share": 0.1, "nitrogen": 0.3}, "what": "one cell of amorphous Si₁O₁.₂₂N₀.₅₂", "formula": "N22O53Si43", "method": "Quenched from the melt with the learned potential PET-MAD, which also gave the vibrations, and relaxed with its cell in r²SCAN (our DFT code). The gap with vibrations is from one snapshot, so its difference from the gap at rest is noisy. A gap is at Γ. It passes over one filled level for every 20 anions, and up to as many empty ones that are spread over fewer than ten atoms. The optical permittivity is from r²SCAN in VASP.", "check_against_measurements": {"summary": "Barriers for holes were compared with 18 photoemission values from three groups, mostly of simple oxides on GaN. A change of insulator within one group's values was 0.63 eV off, against 1.03 eV for predicting no change, but among the metal oxides alone it was hardly better than predicting no change. Barriers for electrons failed the same check (1.6 eV off, no better than no change), and oxynitrides, the interface's own dipole and the other properties are unchecked.", "properties": {"barrier for holes": {"bar": "missed, with an error in a change of 0.63 eV, where 0.5 was allowed and predicting no change gives 1.03", "least_change_taken_as_resolved": "0.65 eV"}}, "failed": {"barrier for electrons": "an error in a change of 1.63 eV, against a bar of 0.50 and 1.60 for predicting no change"}}, "known_limit": "Against 12 measured cases on GaN and SiC, ten of this method's conduction edges were within about 0.8 eV, as often high as low. MgO's was about 3 eV too low, and that of an oxide of Al and Ti 1.5 eV too high. So a change in the barrier for electrons between insulators was no better than predicting none.", "caveats": ["By our own rule, a cell is partly crystallised if its cations' strongest Bragg peak is over half a perfect crystal's. Glassy ones have 0.15 to 0.4 of it, and some lie between.", "The hybrid's gaps of these glasses can miss those of real films by about 2 eV either way. Silica's is 9.9 eV against a measured 8.9 (Afanas'ev and Stesmans, 2000), and MgO's barriers on GaN are 2.3 eV for holes and 0.1 for electrons, against a measured 1.2 and 2.8 (Supardan and colleagues, 2019)."], "quench_ps": 13.8, "partly_crystallised": false, "density_g_cm3": 2.379, "optical_permittivity_zz": 2.489, "gap_ev": {"r2scan": 4.449, "hse06": 5.373, "dielectric_dependent_pbe0": 7.541, "dielectric_dependent_pbe0_with_vibrations": 7.707}, "cations": {"Si": {"anions_around": 4.0, "median_bond_angstrom": 1.645}}, "largest_force_left_ev_angstrom": 0.029, "structure_from_learned_potential": {"lattice_angstrom": [[11.847, 0.0, 0.0], [0.0, 11.847, 0.0], [0.0, 0.0, 11.847]], "sites_fractional": [["O", 0.6316, 0.2467, 0.0267], ["O", 0.9916, 0.2856, 0.4888], ["O", 0.6561, 0.7427, 0.3025], ["N", 0.7834, 0.3763, 0.4635], ["Si", 0.2029, 0.8057, 0.4114], ["Si", 0.7345, 0.3361, 0.9795], ["Si", 0.8691, 0.8532, 0.4321], ["Si", 0.6813, 0.6253, 0.2347], ["N", 0.6767, 0.4627, 0.9818], ["O", 0.8441, 0.2372, 0.6498], ["O", 0.0989, 0.1022, 0.5889], ["Si", 0.5354, 0.3093, 0.5646], ["O", 0.5173, 0.0185, 0.5438], ["N", 0.6247, 0.8763, 0.6856], ["Si", 0.9147, 0.5653, 0.6071], ["Si", 0.9611, 0.7755, 0.7662], ["Si", 0.5012, 0.8936, 0.7769], ["O", 0.2839, 0.6939, 0.9473], ["O", 0.3405, 0.7212, 0.1603], ["Si", 0.8145, 0.0335, 0.4777], ["O", 0.773, 0.2984, 0.852], ["Si", 0.1219, 0.5326, 0.1492], ["O", 0.2299, 0.948, 0.7378], ["Si", 0.1677, 0.8653, 0.65], ["O", 0.3866, 0.0157, 0.3788], ["N", 0.4544, 0.3969, 0.29], ["Si", 0.3653, 0.4145, 0.1754], ["O", 0.3971, 0.6388, 0.7638], ["O", 0.2223, 0.7405, 0.6629], ["O", 0.7771, 0.5435, 0.6109], ["O", 0.3063, 0.1317, 0.5392], ["O", 0.1746, 0.3099, 0.6099], ["O", 0.0235, 0.7658, 0.8898], ["Si", 0.0721, 0.3776, 0.5509], ["O", 0.2677, 0.0374, 0.9328], ["O", 0.4913, 0.2669, 0.8602], ["N", 0.4525, 0.5927, 0.982], ["O", 0.7855, 0.0085, 0.6096], ["O", 0.0114, 0.2243, 0.1983], ["Si", 0.2328, 0.9959, 0.0528], ["Si", 0.5167, 0.2615, 0.3101], ["Si", 0.6975, 0.4434, 0.5588], ["O", 0.6521, 0.2864, 0.2876], ["Si", 0.0855, 0.1148, 0.2325], ["N", 0.5574, 0.4443, 0.5021], ["O", 0.8218, 0.7986, 0.5522], ["O", 0.5844, 0.6034, 0.1427], ["O", 0.7576, 0.8692, 0.1704], ["Si", 0.5292, 0.8852, 0.5765], ["N", 0.5012, 0.2217, 0.4485], ["Si", 0.5671, 0.5247, 0.0315], ["Si", 0.512, 0.168, 0.7656], ["Si", 0.7459, 0.3847, 0.3246], ["N", 0.2066, 0.1054, 0.1434], ["N", 0.1806, 0.8644, 0.0582], ["O", 0.4648, 0.3936, 0.0683], ["O", 0.6474, 0.1471, 0.7519], ["O", 0.954, 0.5988, 0.4773], ["Si", 0.501, 0.2727, 0.9951], ["Si", 0.2633, 0.8295, 0.1755], ["O", 0.1518, 0.6853, 0.4474], ["Si", 0.766, 0.8798, 0.6586], ["O", 0.0803, 0.572, 0.2744], ["Si", 0.0263, 0.8688, 0.2319], ["O", 0.3513, 0.9454, 0.1633], ["O", 0.9892, 0.451, 0.6335], ["N", 0.9478, 0.974, 0.4621], ["O", 0.4725, 0.6128, 0.3527], ["O", 0.4606, 0.2356, 0.6551], ["Si", 0.0747, 0.58, 0.4113], ["O", 0.2515, 0.1611, 0.752], ["N", 0.4463, 0.1567, 0.2291], ["N", 0.1619, 0.8407, 0.2774], ["Si", 0.4258, 0.1, 0.483], ["Si", 0.8552, 0.7717, 0.1836], ["O", 0.8107, 0.1624, 0.4421], ["O", 0.8043, 0.6453, 0.1749], ["Si", 0.534, 0.4918, 0.3678], ["O", 0.279, 0.3091, 0.1863], ["O", 0.0379, 0.8562, 0.6882], ["N", 0.7481, 0.9351, 0.3935], ["O", 0.3368, 0.7888, 0.3844], ["O", 0.0411, 0.4262, 0.1178], ["Si", 0.676, 0.8789, 0.2827], ["Si", 0.3329, 0.6266, 0.0576], ["Si", 0.2089, 0.1783, 0.623], ["Si", 0.082, 0.0227, 0.4777], ["Si", 0.8595, 0.267, 0.5162], ["Si", 0.4151, 0.6977, 0.8872], ["N", 0.6522, 0.3413, 0.6493], ["N", 0.1677, 0.9059, 0.5078], ["N", 0.2716, 0.5164, 0.1331], ["Si", 0.4366, 0.7119, 0.4372], ["Si", 0.0717, 0.765, 0.0173], ["O", 0.0114, 0.003, 0.207], ["N", 0.6721, 0.5098, 0.3189], ["Si", 0.3268, 0.189, 0.1483], ["N", 0.9726, 0.8062, 0.1108], ["N", 0.4789, 0.8209, 0.8917], ["O", 0.8387, 0.8391, 0.7689], ["O", 0.9472, 0.6527, 0.707], ["N", 0.9259, 0.7967, 0.3134], ["Si", 0.4435, 0.013, 0.256], ["Si", 0.7327, 0.2543, 0.7306], ["O", 0.5366, 0.8009, 0.4687], ["O", 0.1062, 0.6378, 0.061], ["O", 0.5611, 0.9469, 0.2496], ["Si", 0.3579, 0.7175, 0.6612], ["O", 0.1269, 0.4628, 0.4589], ["O", 0.1197, 0.0993, 0.3656], ["Si", 0.9416, 0.3352, 0.1517], ["Si", 0.3032, 0.0433, 0.8004], ["O", 0.3883, 0.6488, 0.547], ["O", 0.8532, 0.3116, 0.0504], ["O", 0.3911, 0.1954, 0.0276], ["O", 0.8621, 0.3815, 0.2539], ["N", 0.4194, 0.8465, 0.6591], ["N", 0.4485, 0.039, 0.7874]]}, "structure_after_r2scan": {"lattice_angstrom": [[11.482, -0.079, -0.099], [-0.079, 11.984, -0.098], [-0.099, -0.098, 11.995]], "sites_fractional": [["O", 0.6341, 0.2474, 0.0221], ["O", 0.9972, 0.2877, 0.4859], ["O", 0.6443, 0.7411, 0.2994], ["N", 0.7856, 0.3742, 0.4665], ["Si", 0.2067, 0.8086, 0.4093], ["Si", 0.739, 0.3373, 0.9781], ["Si", 0.8679, 0.8519, 0.4311], ["Si", 0.6733, 0.6205, 0.2408], ["N", 0.6801, 0.4621, 0.9819], ["O", 0.8513, 0.2414, 0.6503], ["O", 0.0947, 0.1046, 0.5865], ["Si", 0.5339, 0.3069, 0.5653], ["O", 0.5151, 0.0153, 0.5394], ["N", 0.6256, 0.884, 0.6878], ["Si", 0.92, 0.566, 0.6047], ["Si", 0.9628, 0.7748, 0.7652], ["Si", 0.5008, 0.8972, 0.7773], ["O", 0.2831, 0.6939, 0.9496], ["O", 0.3458, 0.7262, 0.1591], ["Si", 0.8147, 0.0316, 0.4774], ["O", 0.7803, 0.3027, 0.8519], ["Si", 0.1234, 0.5347, 0.1504], ["O", 0.2277, 0.9499, 0.7363], ["Si", 0.1673, 0.8657, 0.6468], ["O", 0.3793, 0.0199, 0.3732], ["N", 0.4514, 0.3946, 0.29], ["Si", 0.3664, 0.4155, 0.1726], ["O", 0.3945, 0.6424, 0.7644], ["O", 0.2156, 0.7402, 0.6623], ["O", 0.7782, 0.545, 0.6091], ["O", 0.3044, 0.1276, 0.5413], ["O", 0.1831, 0.3115, 0.6093], ["O", 0.0223, 0.7632, 0.8897], ["Si", 0.0804, 0.3807, 0.5484], ["O", 0.2612, 0.0341, 0.9325], ["O", 0.4878, 0.2686, 0.8577], ["N", 0.4593, 0.599, 0.9801], ["O", 0.7913, 0.0081, 0.6088], ["O", 0.0103, 0.2226, 0.2039], ["Si", 0.2304, 0.9936, 0.0521], ["Si", 0.5149, 0.2621, 0.312], ["Si", 0.6982, 0.4421, 0.5596], ["O", 0.6533, 0.2884, 0.2892], ["Si", 0.0833, 0.1117, 0.2334], ["N", 0.5534, 0.4393, 0.5043], ["O", 0.8215, 0.8001, 0.5508], ["O", 0.5725, 0.5816, 0.1535], ["O", 0.7507, 0.8634, 0.1713], ["Si", 0.5283, 0.8863, 0.5784], ["N", 0.4999, 0.2199, 0.4481], ["Si", 0.5664, 0.5194, 0.0315], ["Si", 0.5119, 0.1695, 0.7648], ["Si", 0.7489, 0.3873, 0.3292], ["N", 0.2022, 0.1041, 0.1403], ["N", 0.1777, 0.8626, 0.0583], ["O", 0.4643, 0.3951, 0.0632], ["O", 0.6512, 0.1515, 0.751], ["O", 0.9568, 0.5978, 0.4763], ["Si", 0.5002, 0.2735, 0.991], ["Si", 0.2637, 0.8306, 0.1733], ["O", 0.1569, 0.6884, 0.4441], ["Si", 0.7691, 0.8818, 0.6575], ["O", 0.0828, 0.5714, 0.2753], ["Si", 0.0231, 0.868, 0.2314], ["O", 0.3503, 0.9486, 0.1579], ["O", 0.997, 0.4541, 0.6301], ["N", 0.9494, 0.9726, 0.4576], ["O", 0.4682, 0.6079, 0.3599], ["O", 0.4594, 0.2338, 0.6543], ["Si", 0.08, 0.5802, 0.4107], ["O", 0.2481, 0.1616, 0.7538], ["N", 0.4443, 0.1593, 0.2276], ["N", 0.1641, 0.8426, 0.2764], ["Si", 0.4237, 0.0982, 0.4805], ["Si", 0.849, 0.7664, 0.1842], ["O", 0.8099, 0.1598, 0.4463], ["O", 0.7955, 0.6412, 0.1759], ["Si", 0.5307, 0.4889, 0.3732], ["O", 0.2757, 0.3112, 0.1749], ["O", 0.0346, 0.8581, 0.687], ["N", 0.7443, 0.9323, 0.3934], ["O", 0.3446, 0.7914, 0.3861], ["O", 0.0464, 0.4234, 0.1216], ["Si", 0.6704, 0.8761, 0.2824], ["Si", 0.3379, 0.6299, 0.0577], ["Si", 0.2088, 0.1795, 0.6245], ["Si", 0.0862, 0.0232, 0.4758], ["Si", 0.8624, 0.2661, 0.5173], ["Si", 0.4158, 0.7006, 0.8873], ["N", 0.6543, 0.3425, 0.65], ["N", 0.1712, 0.9066, 0.5074], ["N", 0.2765, 0.5207, 0.1324], ["Si", 0.4393, 0.7099, 0.4424], ["Si", 0.0676, 0.7618, 0.018], ["O", 0.0059, 0.0002, 0.2067], ["N", 0.674, 0.5115, 0.3297], ["Si", 0.3239, 0.1906, 0.1434], ["N", 0.9675, 0.8016, 0.1116], ["N", 0.478, 0.8251, 0.8893], ["O", 0.8377, 0.837, 0.768], ["O", 0.9529, 0.6534, 0.7042], ["N", 0.9227, 0.7947, 0.3127], ["Si", 0.4402, 0.0185, 0.2541], ["Si", 0.7383, 0.2584, 0.7307], ["O", 0.5451, 0.7953, 0.4784], ["O", 0.1021, 0.6363, 0.0632], ["O", 0.5569, 0.9487, 0.2509], ["Si", 0.3549, 0.7181, 0.662], ["O", 0.1361, 0.466, 0.459], ["O", 0.1233, 0.0974, 0.3644], ["Si", 0.9447, 0.3339, 0.1567], ["Si", 0.2994, 0.0453, 0.8026], ["O", 0.386, 0.6497, 0.5493], ["O", 0.8568, 0.31, 0.053], ["O", 0.3909, 0.1943, 0.0255], ["O", 0.8656, 0.3843, 0.2566], ["N", 0.4162, 0.8472, 0.6591], ["N", 0.4483, 0.0416, 0.789]]}, "run_times": ["r²SCAN and HSE06 on the channel's crystal in our DFT code (4 atoms): 11 s on 16 vCPUs (Intel Xeon).", "melt, quench and vibrations of the glass with PET-MAD, 6 runs (118 atoms): 2,823 to 2,901 s each on 4 vCPUs (AMD EPYC).", "r²SCAN relaxation of the glass in our DFT code, 6 runs (118 atoms): 81 to 374 s each on 16 vCPUs (AMD EPYC, Intel Xeon).", "levels of the glass in our DFT code, once with HSE06 and twice with dielectric-dependent PBE0, 6 runs (118 atoms): 159 to 203 s each on 16 vCPUs (AMD EPYC).", "melt and quench of the insulator on the channel with PET-MAD, 10 runs (302 atoms): 615 to 4,286 s each on 16 vCPUs (AMD EPYC, Intel Xeon).", "r²SCAN relaxation of the stack in our DFT code, 10 runs (392 atoms): 285 to 813 s each on 16 vCPUs (AMD EPYC, Intel Xeon)."]}